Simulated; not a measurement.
{"formula": "Pb4ZrTi3O12", "space_group": "I4mm", "property": "point defect", "of": {"defect": "Ti vacancy", "site": ["Ti", "2a", 0, 0, 0.7703]}, "method": {"name": "r²SCAN supercell at one k-point, searched from several starting structures in PBEsol, corrected for its size, and set against HSE06's band edges", "program": "VASP 6.6.1, with our DFT code for the band edges and the permittivity, and pydefect 0.10.1 for the correction", "known_error": "This sort of defect wasn't checked systematically, but donors' levels deeper than 0.1 eV were 0.4 eV from measured ones on average, and anion vacancies' 0.6 eV; formation energies were 0.5 eV off for Schottky and Frenkel pairs, nearly all in halides, and a like calculation of neutral oxygen vacancies was 0.8 eV off."}, "notes": ["At a charge of −2 or above, the vacancy's holes can bond the anions around it in many ways. So further starting structures brought those anions together, or moved one towards the empty site. The most promising new structures, if any, were also relaxed in r²SCAN, and count where it finds them clearly lower. A still lower one isn't ruled out.", "Each charge's spin was chosen at a k-point that splits degenerate levels, and in PBEsol unless another came close there, so a higher one may be the true one. Only the nearest neighbours are listed, so longer bonds may be left out. In such a compound of Pb and Ti, HSE06's gap may be too wide as well as too narrow, and the levels' depths err with it. The edges' error also passes into the formation energies of charged states, and of those with a shallow or localised carrier.", "The remaining notes are on the crystal's structure and ground state.", "The gap in r²SCAN is typically 20 to 30% too narrow, by our tests."], "values": {"host_band_gap_eV": 3.33, "stable_charges": null, "transition_levels": [{"charges": "+1/0", "above_valence_band_eV": null, "below_conduction_band_eV": null}, {"charges": "0/-4", "above_valence_band_eV": 0.61, "below_conduction_band_eV": 2.72}], "formation_energy_with_fermi_level_at_valence_band_top_eV": {"+1": 4.51, "0": 4.65, "-1": 5.58, "-2": null, "-4": 7.09}, "formation_energy_with_fermi_level_in_mid_gap_eV": null, "growth_for_these_energies": {"favours_the_defect": "most", "chemical_potentials_from_elements_at_0_K_eV": {"Ti": -8.03}, "in_equilibrium_with": ["the phases into which the crystal would decompose, in its place", "O₂ gas at 1000 K and 1 bar", "solid PbO from the Materials Project", "solid PbTiO₃ from the Materials Project"]}, "opposite_growth": {"chemical_potentials_from_elements_at_0_K_eV": {"Ti": -5.23}, "in_equilibrium_with": ["the phases into which the crystal would decompose, in its place", "elemental Pb", "solid PbO from the Materials Project", "solid PbTiO₃ from the Materials Project"], "adds_to_formation_energy_eV": 2.79}, "unpaired_electrons": {"+1": 1, "0": 2, "-4": null}}, "structure": {"cell": {"a": 7.869, "c": 8.669}, "sites": [["Pb", "8c", 0.241, 0.241, 0], ["Zr", "2a", 0, 0, 0.2853], ["Ti", "2a", 0, 0, 0.7703], ["Ti", "4b", 0, 0.5, 0.2744], ["O", "2a", 0, 0, 0.0594], ["O", "2a", 0, 0, 0.5675], ["O", "4b", 0, 0.5, 0.0734], ["O", "8d", 0.2482, 0, 0.8185], ["O", "8d", 0.2601, 0, 0.3261]], "relaxed_in": "r²SCAN", "starting_structure": "an ordered model of a disordered alloy, made by putting other elements into a structure from the Materials Project or the Crystallography Open Database and relaxing it with the learned potential PET-OMat"}, "ground_state": {"method": "r²SCAN", "program": "our DFT code", "energy_above_hull_meV_per_atom": 17, "magnetic_order": "none"}, "notes_on_the_results": {"notes": ["Charges from +4 to −4 were calculated, in a supercell of 80 atoms whose images lie 11.1 Å apart. There, at one mean-value k-point, away from Γ, VASP relaxed 48 defect structures with PBEsol, and then, with r²SCAN, the best at each charge that the defect held. A relaxation stops, often at its first step in the second functional, once it is predicted to gain under 4 meV more in the first or 8 meV in the second, and that gain is counted. One that runs out of steps may have up to 50 meV left. The size correction (after Kumagai and Oba) uses a static permittivity of 20 to 99 by axis. Of two sites it is on the one that is lowest at a charge of −4, by 0.42 eV in PBEsol. Its other charges were started only there, and on another site its levels may differ.", "Aligned by the mean electrostatic potential, HSE06's valence-band top lies 0.39 eV below r²SCAN's, and its conduction-band bottom 0.53 eV above r²SCAN's, whose gap is 2.41 eV with the supercell's settings. These values leave out spin–orbit coupling, which narrows the ground state's gap by 0.02 eV. Unless it is said below, a deep level stays put while those edges move, so its depth changes by that edge's shift.", "The level (0/−4) takes more than one electron at once (negative U), and there the charge −1 lies 0.32 eV higher, −2 lies 0.75 eV higher and −3 lies 0.48 eV higher with its hole self-trapped (and its self-interaction taken out).", "At a charge of −4, one Pb atom nearby moves 1.1 Å towards the site, and then has 3 O at 2.21 to 2.48 Å, while one other Pb atom moves 1.1 Å towards the site. At a charge of 0, with two unpaired electrons and 88% of the atoms' spin on two O, one O atom nearby moves 1.7 Å, and then has 1 O at 1.23 Å. At a charge of +1, with one unpaired electron and 78% of the atoms' spin on three O, one O atom nearby moves 1.9 Å, into the empty site, and then has 2 O at 1.37 Å.", "At a charge of −2 it or the atoms near it can rearrange, but the best such structure that was found misses being stable by 0.75 eV where it comes nearest: one O atom nearby moves 1.5 Å, and then has 1 O at 1.47 Å.", "These energies put the crystal 17 meV per atom above its competing phases of other formulas, which is within the functional's error, so it is taken as level with them, which narrows the chemical potentials' range or fixes them.", "These further numbers aren't settled. A state at a charge of +4 isn't counted, since this method can't put a further, loosely held hole on the same footing as the trapped first one. With the Fermi level at (+1/0), the uncounted state at a charge of +4 lies 0.88 eV below the two that cross there. That leaves the list of stable charges and the level (+1/0) unsettled.", "These numbers aren't settled, and are only for information. The charges that came out stable are +1, 0 and −4. Counted from the valence-band top, the runs put the level (+1/0) at 0.14 eV.", "With the Fermi level at the valence-band top, the formation energy is 6.96 eV at a charge of −3. By these runs that charge is never stable.", "O₂ is taken as no richer than at 1000 K and 1 bar, and all else is at 0 K. With the Fermi level near enough to the conduction-band bottom its energy is below zero, so it would form until it had pushed the Fermi level back.", "Separate calculations, on this crystal or similar ones, suggest that, at a charge of −1, −2, −3 or −4, the vacancy may have a lower structure than this search found, in which an atom of another element has left its own site for the empty one. So the values that this is estimated to change most aren't given, and others may be off by some tenths of an eV. The other values and notes are for the structures that were found, which may persist behind a barrier that wasn't calculated."]}, "run_times": {"this_property": ["Our DFT code, r²SCAN single point (20 atoms, 32 k-points): 10 s on 4 vCPUs (AMD EPYC).", "Our DFT code, HSE06 single point (20 atoms, 32 k-points): 41 s on 16 vCPUs (AMD EPYC).", "Our DFT code, r²SCAN single point with band energies (20 atoms, 4×4×4 k-mesh, bands at 4 k-points): 15 s on 4 vCPUs (AMD EPYC).", "Our DFT code, r²SCAN DFPT Γ-point phonons, permittivity and Born charges with their ground state (20 atoms, 75 k-points, further k-points of its own for the field's response): 69 s on 16 vCPUs (AMD EPYC).", "Our DFT code, r²SCAN DFPT Γ-point phonons with their ground state (20 atoms, 6×6×6 k-mesh): 2.3 min on 16 vCPUs (AMD EPYC).", "pydefect, finite-size charge corrections, 58 runs: 2 to 4 s each on 4 vCPUs, summing to 2.5 min.", "Its runs, timed or not, include those on the perfect crystal, and any on an element, but not those behind its hull of competing phases."]}}